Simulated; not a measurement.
{"formula": "Rb2KMoF6", "space_group": "Fm-3m", "property": "dielectric response", "method": {"name": "r²SCAN+U (U = 2.7 eV on Mo) finite displacements for the vibrations and the Born charges, by forces and Berry phases, and HSE06 perturbation theory for the electronic permittivity, at 0 K, in its magnetic order", "program": "dft", "known_error": "In our tests of this method on magnetic insulators in which HSE06 gave a value, most of them with a U, the electronic permittivity was typically 5% from the measured one (12 crystals, whose mean errors reached 10%), and the static one typically 7% (15, many measured at room temperature, whose mean errors reached 21%), but no tested crystal had a moment on a 4d or 5d metal."}, "notes": ["Perturbation theory here doesn't take r²SCAN with spin, so the electronic permittivity is HSE06's, on the same structure.", "The indices and the reflectance, at normal incidence, hold well below the gap and above the vibrations, and the polarisability is by Clausius and Mossotti's relation.", "Tensors have x along a and y in the plane of a and b, and a Born tensor is that of the atom at its site's listed position, with a row for each direction of the field.", "The listed frequencies are harmonic, at Γ and transverse, with each degenerate set given once, and a negative one is imaginary. Stability away from Γ wasn't calculated.", "The remaining notes are on the crystal's structure and ground state.", "A real form can lie above another if it is made at high pressure or temperature. DFT can also misrank two forms, as r²SCAN puts rutile above anatase, and hcp Co above bcc.", "The gap in r²SCAN+U may be too narrow, but a U on Mo or W can also open a gap in a crystal that is really a metal.", "r²SCAN+U can choose the wrong magnetic order, or give one to a crystal that really has none."], "caution": "Some of these results are doubtful; see the notes after them.", "values": {"static_permittivity": null, "electronic_permittivity": 2.07, "ionic_permittivity": null, "refractive_index": 1.44, "principal_refractive_indices": [1.439, 1.439, 1.439], "birefringence": 0.0, "reflectance_below_the_gap": 0.032, "electronic_polarisability_Å3_per_formula_unit": 11.8, "static_permittivity_tensor": null, "electronic_permittivity_tensor": [[2.07, 0, 0], [0, 2.07, 0], [0, 0, 2.07]], "born_charges_e": [{"site": "Rb", "mean": 1.22}, {"site": "K", "mean": 1.26}, {"site": "Mo", "mean": 2.93}, {"site": "F", "mean": -1.11, "tensor": [[-1.8, 0, 0], [0, -0.76, 0], [0, 0, -0.76]]}], "infrared_active_frequencies_cm-1": [44, 168, 238, 481], "permittivity_that_each_adds": null, "other_optical_frequencies_cm-1": [-77, 41, 140, 162, 466, 545], "highest_polar_longitudinal_frequency_cm-1": 544}, "structure": {"cell": {"a": 9.083}, "sites": [["Rb", "8c", 0.25, 0.25, 0.25], ["K", "4a", 0, 0, 0], ["Mo", "4b", 0.5, 0.5, 0.5], ["F", "24e", 0.2735, 0, 0]], "relaxed_in": "r²SCAN+U (U = 2.7 eV on Mo)", "starting_structure": "a calculated one from the Materials Project"}, "ground_state": {"method": "r²SCAN+U", "program": "dft", "energy_above_hull_meV_per_atom": 12, "magnetic_order": "ferromagnetic", "kind_of_order_is_decided_in_this_method": false}, "notes_on_the_results": {"notes": ["The static permittivity is too unsure to count as a result. A vibration at Γ is imaginary, at 77i cm⁻¹, so in r²SCAN+U the crystal would distort, unless zero-point motion or heat holds it. The ions' response holds only at a minimum. Moving the atoms along the vibration at 77i cm⁻¹ would lower the space group to I4/m, R-3 or C2/m, or further, depending on how its components are combined. As calculated, the static permittivity would be 15.0.", "The lowest optical vibration's kinetic energy is 100% F, and the highest one's 100% F.", "The structure's symmetry forbids piezoelectricity.", "For comparison, the crystal was relaxed again and calculated wholly in PBEsol, with a U of 4.38 eV on Mo. Its volume there is 0.4% smaller. Its gap on the k-mesh is then 3.54 eV. That gives a mean electronic permittivity of 2.19 and no firm static one, with the lowest vibration at 81i cm⁻¹. That relaxation, and any run in PBEsol with phonons or Berry phases, count in this record's times, but not in its values.", "The remaining notes are on the crystal's structure and ground state.", "The crystal lies 12 meV per atom above another structure of this formula, one from our own calculations in space group I4/m.", "The magnetic order is undecided, since the lowest states are too close to rank with confidence.", "The gap depends on the order: in r²SCAN+U and on the same k-points, another state, with opposed spins and no net moment, has a gap that is 0.08 eV wider."]}, "run_times": {"this_property": ["r²SCAN+U finite-difference Γ-point phonons with their ground state (10 atoms, 4×4×4 k-mesh, spin-polarised): 21 s on 16 vCPUs (AMD EPYC).", "r²SCAN+U single point with Berry-phase polarisation, 7 runs (10 atoms, 4×4×4 k-mesh, spin-polarised): 8 to 18 s each on 4 vCPUs, summing to 77 s.", "HSE06 single point (10 atoms, 16 k-points, spin-polarised): 10 s on 16 vCPUs (AMD EPYC).", "HSE06 DFPT permittivity and Born charges with their ground state (10 atoms, 16 k-points, further k-points of its own for the field's response, spin-polarised): 52 s on 16 vCPUs (AMD EPYC).", "PBEsol+U single point, 2 runs (10 atoms, spin-polarised): 8 s (4×4×4 k-mesh) and 10 s (6×6×6 k-mesh) on 4 vCPUs (AMD EPYC).", "PBEsol+U relaxation (10 atoms, 4×4×4 k-mesh, spin-polarised, 5 steps): 13 s on 4 vCPUs (AMD EPYC).", "PBEsol+U single point with band energies, 2 runs (10 atoms, 6×6×6 k-mesh, spin-polarised): 9 s (bands at 12 k-points) and 15 s (bands at 32 k-points) on 4 vCPUs (AMD EPYC).", "PBEsol+U DFPT Γ-point phonons, permittivity and Born charges with their ground state (10 atoms, 4×4×4 k-mesh, further k-points of its own for the field's response, spin-polarised): 20 s on 16 vCPUs (AMD EPYC).", "Together these used 36 vCPU-minutes."]}}